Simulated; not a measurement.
{"subject": "Segregation of Si in place of W to the (114)[1-10] symmetric tilt boundary of WSi2 (C11b)", "series": ["Guests in place of W at the (114)[1-10] symmetric tilt boundary of WSi2 (C11b), in which the guest changes", "Si in place of W at the grain boundaries of WSi2 (C11b), in which the boundary changes"], "method": "Plane-wave PAW r²SCAN, at a cutoff of 330 eV, with no spin–orbit coupling, zero-point energy or entropy. The periodic cell has 144 sites and one guest for every 0.82 nm² of the boundary, 9.1 Å from its images. Its size is fixed, and its second boundary, whose atoms are held, is 12.0 Å away. The learned potential PET-MAD proposed forms at the boundary from 37 starts. r²SCAN relaxed 5 of those forms, mostly the likeliest to be lowest. The perfect crystal, in a cell of 81 sites, was searched likewise. A guest beside a vacancy wasn't tried, and a large one may lie lower there. Relaxations ran to 0.015 eV/Å, looser than the program's default, on 4 k-points with a Gaussian smearing of 0.25 eV. Each energy is a single point on 29 k-points, at a smearing of 0.15 eV, with a search for lower electronic states, extrapolated to no smearing. In those the program solves a few k-points and interpolates to the rest, which isn't its default, and the search's trials take a coarser mesh. The other cells' meshes are about as dense. The other methods are such single points on r²SCAN's lowest structures, scaled to their own volume of WSi2: PBEsol (330 eV, lengths × 0.9988) and RPBE (330 eV, lengths × 1.011). Neighbours are an element's atoms up to 1.25 times as far as its nearest. A segregation energy is a form's energy less that of the guest's lowest form in the perfect crystal, so a negative one means that the boundary binds it. The perfect crystal's lowest form was also relaxed in r²SCAN in a cell of 432 sites. That changes its lowest energy by -0.20 eV in r²SCAN, -0.11 eV in PBEsol and -0.11 eV in RPBE, and the segregation energies count from there. Whether the guest would dissolve or precipitate isn't tested.", "known_errors": "In our tests on 6 cases in conducting compounds, twice the area moved the lowest segregation energy by 0.03 eV on average (3% of the mean size, and at most 0.05 eV), and the change in the work of separation by 0.02 eV on average (2% of the mean size, and at most 0.03 eV). Harder searches on other potentials found a form over 0.05 eV lower, in the bulk or at the boundary, in 1 of 20 random cases, and on the faces in 1 of 20. The wider cells were of NiAl, RuAl and TiN, the searches were in those, ZrN and TaN, and neither had a silicide or an antisite. In MoSi2 and WSi2 a defect's energy can converge slowly with the cell's size. So a weak binding's sign may differ at a lower coverage. ", "lab_check": "Too few measurements could be compared to pass or fail our segregation energies in conducting compounds. Against the only one, a loosely measured free energy in NiAl, r²SCAN bound the guest too strongly, by 438% of the measured size.", "clean_boundary": {"method": "r²SCAN", "crystal": "C11b", "disorientation_deg": 81.48, "energy_J_m2": 2.038, "excess_volume_A": 0.17, "work_of_separation_J_m2": 3.56, "roomiest_hole_radius_A": 2.04, "roomiest_hole_radius_in_the_bulk_A": 1.74, "repeat_in_coincidence_cells": 1, "found_by": "A search of 1,028 trials on interatomic potentials, ranked by the learned PET-MAD, varied the grains' slide, the boundary's number of atoms and its repeat, at the crystal's composition. r²SCAN relaxed the lowest candidates, and this is the lowest of those that ended soundly, or the simplest that ties with it. Another form lies within 3% of its energy."}, "in_the_perfect_crystal": [{"form": "in place of W", "r²SCAN": {"site_without_the_guest": {"neighbours": "10 Si at a mean 2.61 Å and 4 W at a mean 3.21 Å", "Voronoi_volume_A3": 13.4}, "guest_off_that_site_A": 0.42, "guest_to_neighbours_A": {"Si": [2.41, 2.41, 2.62, 2.62, 2.67, 2.67, 2.67, 2.68, 2.98, 2.98], "W": [2.92, 2.92, 3.56, 3.57]}, "guest_Voronoi_volume_A3": 13.8, "largest_move_of_the_host_A": 0.16, "guest_Bader_charge_e": 0.07}}], "at_the_boundary": [{"form": "in place of W, on the plane", "such_places_per_nm2": 3.68, "r²SCAN": {"site_without_the_guest": {"neighbours": "10 Si at a mean 2.64 Å and 4 W at a mean 3.33 Å", "Voronoi_volume_A3": 14.2}, "guest_off_that_site_A": 1.02, "guest_to_neighbours_A": {"Si": [2.35, 2.46, 2.5, 2.51, 2.69], "W": [2.62, 2.75, 2.84]}, "guest_Voronoi_volume_A3": 14.8, "largest_move_of_the_host_A": 0.32, "guest_Bader_charge_e": -0.05, "segregation_energy_eV": -2.83}}, {"form": "in place of W, 0.8 Å from the plane", "such_places_per_nm2": 3.68, "r²SCAN": {"site_without_the_guest": {"neighbours": "8 Si at a mean 2.55 Å and 5 W at a mean 3.31 Å", "Voronoi_volume_A3": 14.1}, "guest_off_that_site_A": 0.65, "guest_to_neighbours_A": {"Si": [2.34, 2.36, 2.37, 2.55, 2.73, 2.88], "W": [2.71, 2.71, 3.33]}, "guest_Voronoi_volume_A3": 14.2, "largest_move_of_the_host_A": 0.32, "guest_Bader_charge_e": -0.04, "segregation_energy_eV": -2.62}}, {"form": "in place of W, 2.1 Å from the plane (the roomiest site)", "such_places_per_nm2": 3.68, "r²SCAN": {"site_without_the_guest": {"neighbours": "9 Si at a mean 2.61 Å and 5 W at a mean 3.23 Å", "Voronoi_volume_A3": 14.2}, "guest_off_that_site_A": 0.34, "guest_to_neighbours_A": {"Si": [2.42, 2.53, 2.61, 2.63, 2.66, 2.68, 2.7, 2.78, 3.01], "W": [2.66, 2.94, 3.3]}, "guest_Voronoi_volume_A3": 14.3, "largest_move_of_the_host_A": 0.23, "guest_Bader_charge_e": -0.06, "segregation_energy_eV": -1.95}}, {"form": "in place of W, 2.5 Å from the plane", "such_places_per_nm2": 3.68, "r²SCAN": {"site_without_the_guest": {"neighbours": "10 Si at a mean 2.64 Å and 4 W at a mean 3.21 Å", "Voronoi_volume_A3": 13.9}, "guest_off_that_site_A": 0.51, "guest_to_neighbours_A": {"Si": [2.37, 2.46, 2.53, 2.72, 2.72, 2.83, 2.83, 2.86], "W": [2.66, 2.91]}, "guest_Voronoi_volume_A3": 14.7, "largest_move_of_the_host_A": 0.3, "guest_Bader_charge_e": 0.0, "segregation_energy_eV": -1.73}}, {"form": "in place of W, 3.6 Å from the plane (the tightest site)", "such_places_per_nm2": 3.68, "r²SCAN": {"site_without_the_guest": {"neighbours": "10 Si at a mean 2.62 Å and 4 W at a mean 3.21 Å", "Voronoi_volume_A3": 13.5}, "guest_off_that_site_A": 0.51, "guest_to_neighbours_A": {"Si": [2.39, 2.44, 2.51, 2.7, 2.73, 2.73, 2.74, 2.86, 2.94], "W": [2.71, 2.82]}, "guest_Voronoi_volume_A3": 14.0, "largest_move_of_the_host_A": 0.24, "guest_Bader_charge_e": 0.04, "segregation_energy_eV": -0.89}}], "lowest_form": {"segregation_energy_eV": {"r²SCAN": -2.83, "PBEsol": -2.55, "RPBE": -2.45}, "agreement": "The methods agree on the sign. In r²SCAN, PBEsol and RPBE the boundary binds the guest. They span 0.38 eV, or 13% of the largest."}, "cohesion": {"method": "The cell is parted at the weakest cut that was found for the clean boundary (others may be as weak) by 13 Å of vacuum, with a dipole correction, and relaxed. The change in the work of separation is the guest's energy on the faces less that in its lowest form at the boundary (Rice and Wang's measure), so a positive one strengthens it and a negative one embrittles it. This is ideal brittle parting, with no plasticity, and it matters only as far as the guest gathers there. r²SCAN relaxed 3 of the potential's forms on the faces.", "lab_check": "Too few measurements could be compared to pass or fail our changes to cohesion in conducting compounds. r²SCAN had the right sign for 0 of 2 guests that mechanical tests find to strengthen NiAl's boundaries, or for 2 of 2 with the guest left where the cut finds it. No other compound was checked.", "with_the_guest_in_its_lowest_form_on_or_just_under_either_face": {"form": "0.4 Å beneath the outermost plane of a face that ends in Si, though open to the vacuum, with one W site left empty on the other face", "r²SCAN": {"site_without_the_guest": {"neighbours": "7 Si at a mean 2.56 Å and 2 W at a mean 3.09 Å"}, "guest_to_neighbours_A": {"Si": [2.51, 2.55, 2.59, 2.64, 3.06, 3.13], "W": [2.64, 2.68]}, "largest_move_of_the_host_A": 0.48, "guest_Bader_charge_e": -0.01, "change_in_work_function_eV": 0.15, "segregation_energy_eV": -4.93}, "change_in_work_of_separation_eV_per_guest": {"r²SCAN": -2.1, "PBEsol": -2.13, "RPBE": -1.95}, "at_this_coverage": {"r²SCAN": {"J_m2": -0.41, "percent_of_the_clean_work": -11.6}}, "agreement": "The methods agree on the sign. In r²SCAN, PBEsol and RPBE it lowers the work of separation of the boundary. They span 0.18 eV, or 8% of the largest."}, "with_the_guest_left_where_that_cut_finds_it": "the same form"}, "structure": {"about": "The lowest form at the boundary, relaxed in r²SCAN, in Å, from the guest outwards. The boundary is normal to z.", "cell": [[6.813, -5.988, 0.0], [6.813, 5.988, 0.0], [0.0, 0.0, 24.01]], "atoms": "Si 0.00 0.00 0.00; Si -0.11 -0.64 -2.26; Si 1.97 1.21 -0.83; Si -1.07 -2.00 1.07; Si 1.44 1.38 1.53; W 1.27 -1.14 1.99; Si -0.13 2.08 -1.70; W 2.14 -1.31 -1.12; W -2.25 -1.30 -1.14; Si -2.79 1.05 -0.61; Si 0.81 -3.02 0.12; Si -0.97 -0.30 2.97; Si -1.44 2.92 0.11; Si -0.91 2.24 2.52; Si -3.16 1.33 1.69; Si 2.16 0.33 -3.14; W 3.85 0.61 0.56; Si -2.42 0.34 -3.10; W -3.27 -1.21 2.06; W -0.18 -3.11 -2.61; Si 3.52 -1.88 1.00; Si 1.34 0.52 4.00; W -0.14 1.17 -4.08; Si 1.26 4.04 1.00; W 2.11 2.93 -2.62; Si 3.28 3.07 0.16; W -2.46 2.89 -2.57; W -0.90 -2.89 3.52; Si 2.12 -2.23 -3.56; W -0.07 4.58 -1.14; Si 1.40 -3.73 2.53; Si 3.63 -0.33 3.01; Si 2.10 -3.92 -1.63; Si -0.16 -1.41 -4.62; W 1.35 3.08 3.48; Si 4.41 -0.57 -1.93; Si -2.43 -2.21 -3.58; Si -0.83 -4.62 1.62; Si 3.67 2.23 2.54; Si -4.65 -0.56 -1.91; Si -0.55 -4.99 -0.74; Si 1.34 -2.04 4.49; Si 4.38 2.11 -1.67; Si -0.18 3.76 -3.57; Si -3.21 0.50 4.06; W -0.93 1.37 4.99; W -0.97 4.78 2.02; W -5.30 0.59 0.57; W -3.20 3.11 3.49; Si -0.92 -1.18 5.48; Si 2.12 2.05 -5.05; Si -3.19 -2.05 4.48; Si -2.43 2.04 -5.03; W 2.11 -0.53 -5.56; Si -0.90 3.93 4.46; W -2.43 -0.52 -5.56; W 4.39 1.18 -4.06; Si -5.49 -0.33 3.01; W -4.69 1.18 -4.04; W 3.62 1.37 4.99; Si -0.16 -3.96 -5.03; Si 4.38 -1.37 -4.54; Si -0.13 -5.70 -3.11; Si 1.36 2.22 5.96; Si -0.17 0.32 -6.54; W 1.36 -0.35 6.45; Si -4.70 -1.35 -4.56; Si 3.63 -1.19 5.49; Si -0.17 2.89 -6.06; W 1.35 -4.61 5.00; Si 2.11 -3.11 -6.05; Si -0.91 -3.77 5.97; Si -3.19 2.22 5.98; Si 5.89 0.51 4.02; W -3.19 -0.36 6.47; Si -2.44 -3.10 -6.05; W -0.17 -2.26 -7.04; Si 1.36 4.79 5.49; Si -0.91 0.49 7.47; Si -0.91 3.06 6.98; Si 1.36 -2.92 6.99; W -0.16 5.45 -5.55; Si 4.37 0.31 -6.53; Si 2.09 1.17 -7.55; Si -2.45 1.17 -7.54; Si -4.71 0.31 -6.52; Si -3.18 -2.93 6.99; W 2.11 3.74 -7.03; W -0.90 -2.07 7.95; Si 3.64 0.48 7.47; W -2.44 3.74 -7.02; Si 2.10 -1.38 -7.99; Si -2.44 -1.38 -7.99; Si 1.38 1.33 8.44; W 5.90 -0.36 6.45; W -0.19 2.02 -8.52; Si -0.18 -4.82 -7.54; W 1.37 3.92 7.95; W 3.64 -2.07 7.95; Si -0.17 -0.54 -9.02; Si 1.35 -1.20 8.90; Si -3.16 1.33 8.44; Si -0.17 4.61 -7.99; Si -5.45 0.48 7.47; Si -3.19 -1.21 8.90; W 2.08 -3.97 -8.52; Si -0.89 -4.66 8.44; W -0.86 2.20 9.42; W 4.35 2.02 -8.52; Si -0.24 -3.13 -9.50; Si 4.37 -0.54 -9.01; Si -0.91 -0.33 10.04; Si 2.04 2.87 -9.50; Si -0.91 4.78 8.90; Si -4.72 -0.54 -9.02; W 2.14 0.31 -9.97; Si -2.51 2.87 -9.49; W 1.41 -3.79 9.42; W -2.40 0.31 -9.97; W 3.68 2.20 9.42; Si 3.63 -0.33 10.04; Si -0.87 -2.97 10.33; Si 2.00 -2.22 -10.38; Si 1.40 3.02 10.33; Si -2.54 -2.22 -10.38; W 1.31 0.46 10.87; Si -0.27 3.77 -10.38; Si -0.08 1.06 -11.00; Si -3.14 3.02 10.33; W -3.24 0.46 10.87; Si -5.46 -0.33 10.04; W -0.13 -5.68 -9.97; Si 1.73 -1.96 11.27; W -0.40 -1.44 -11.49; Si -2.81 -1.96 11.27; Si 4.46 1.06 -11.00; Si -0.54 4.03 11.27; Si -4.62 1.06 -11.00; Si -1.96 2.13 -11.88; W 4.14 -1.44 -11.49; Si 2.58 2.13 -11.88; W 5.85 0.46 10.87; Si 0.31 -3.86 -11.88; W -4.94 -1.44 -11.49"}, "run_times": ["relaxations with the learned potential PET-MAD, which propose the guest's sites, 3 runs (81 to 144 atoms): 67 to 307 s each on 16 vCPUs (AMD EPYC, Intel Xeon).", "r²SCAN relaxation, 17 runs (81 to 144 atoms): 47 to 486 s each on 8 vCPUs (AMD EPYC).", "r²SCAN single point, with a search for lower electronic states, in the DFT code, 4 runs (81 atoms): 194 to 318 s each on 8 vCPUs (AMD EPYC).", "PBEsol stresses of the perfect crystal, for its lattice, in the DFT code (3 atoms): 22 s on 16 vCPUs (AMD EPYC).", "PBEsol single point, with a search for lower electronic states, in the DFT code, 4 runs (81 atoms): 87 to 134 s each on 8 vCPUs (AMD EPYC).", "RPBE stresses of the perfect crystal, for its lattice, in the DFT code (3 atoms): 25 s on 16 vCPUs (AMD EPYC).", "RPBE single point, with a search for lower electronic states, in the DFT code, 4 runs (81 atoms): 73 to 165 s each on 8 vCPUs (AMD EPYC).", "r²SCAN single point, with a search for lower electronic states, in the DFT code, 6 runs (144 atoms): 19 to 33 s each on one H200.", "r²SCAN single point, with a search for lower electronic states, in the DFT code, 4 runs (144 to 432 atoms): 25 to 82 s each on one H100.", "PBEsol single point, with a search for lower electronic states, in the DFT code, 2 runs (144 atoms): 15 to 19 s each on one H200.", "PBEsol single point, with a search for lower electronic states, in the DFT code, 4 runs (144 to 432 atoms): 15 to 29 s each on one H100.", "RPBE single point, with a search for lower electronic states, in the DFT code, 4 runs (144 atoms): 16 to 23 s each on one H200.", "r²SCAN relaxation (432 atoms): 18 s on one H100.", "RPBE single point, with a search for lower electronic states, in the DFT code, 2 runs (432 atoms): 22 to 31 s each on one H100."]}